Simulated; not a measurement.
{"formula": "BaVOF4", "space_group": "Fdd2", "property": "effective masses", "method": {"name": "r²SCAN+U without spin–orbit coupling or phonons, as the bare bands' conductivity masses, averaged over each edge's carriers at 300 K", "program": "The DFT code and BoltzTraP2 26.3.1"}, "notes": ["A carrier's mass is the harmonic mean over directions.", "The distance to the next band is the least at one k-point, among the states within 0.1 eV of the edge.", "A density-of-states mass is that of one band with both spins which would hold as many carriers.", "The moments are held in their order, which a real crystal may have lost at 300 K. Another order, even of nearly the same energy, can halve or double a heavy mass.", "Values are capped at 50 mₑ. A heavier mass is only rough, and the interpolation's noise can make it far too light.", "These masses can depend strongly on the U, and with the same U two codes differed by a quarter in one of our tests. Real carriers in such a crystal may hop as small polarons, which are left out.", "Coordinates of k are in the reciprocal axes of the conventional cell.", "The remaining notes are on the crystal's structure and ground state.", "A real form can lie above another if it is made at high pressure or temperature. DFT can also misrank two forms, as r²SCAN puts rutile above anatase, and hcp Co above bcc.", "In our tests on five chlorides and bromides, the gap in r²SCAN with a U was up to 1.5 eV too narrow. We have tested no fluoride, whose gap may be several eV too narrow.", "r²SCAN+U can choose the wrong magnetic order, or give one to a crystal that really has none.", "A U can give moments to a compound with one d electron that really has none, as it does the metal SrVO₃, and VO₂, whose ions really pair."], "caution": "Some of these results are doubtful; see the notes after them.", "values": {"electron_mass_mₑ": 23, "electron_masses_by_direction_mₑ": {"along b": 19, "along c": 25, "along a": 25}, "electron_density_of_states_mass_mₑ": 9.8, "effective_density_of_conduction_states_at_300_K_per_cm3": 7.7e+20, "conduction_bottom_at": "Γ", "distance_to_the_next_conduction_band_of_its_spin_eV": 0.0, "distance_to_the_conduction_bottom_of_the_other_spin_eV": 0.77, "hole_mass_mₑ": "over 50", "hole_masses_by_direction_mₑ": {"along c": "over 50", "along b": "over 50", "along a": "over 50"}, "hole_density_of_states_mass_mₑ": 22, "effective_density_of_valence_states_at_300_K_per_cm3": 2.5e+21, "valence_top_at": "zone-boundary point k = (0.5, 0.5, 0.5)", "distance_to_the_next_valence_band_of_its_spin_eV": 0.0, "distance_to_the_valence_top_of_the_other_spin_eV": 2.56}, "structure": {"cell": {"a": 7.868, "b": 27.656, "c": 7.359}, "sites": [["Ba", "16b", 0.0088, 0.1956, 0], ["V", "16b", -0.0021, 0.1729, 0.5045], ["O", "16b", 0.0898, 0.4536, 0.8193], ["F", "16b", 0.017, 0.1185, 0.6774], ["F", "16b", 0.0889, 0.2811, 0.8346], ["F", "16b", 0.0829, 0.1376, 0.3017], ["F", "16b", 0.086, 0.0493, 0.9205]], "relaxed_in": "r²SCAN+U (U = 1 eV on V)", "starting_structure": "a measured one from the Crystallography Open Database"}, "ground_state": {"method": "r²SCAN+U", "program": "dft", "energy_above_hull_meV_per_atom": 15, "magnetic_order": "ferromagnetic", "kind_of_order_is_decided_in_this_method": false}, "notes_on_the_results": {"notes": ["Holes, whose edge lies at the zone-boundary point k = (0.5, 0.5, 0.5): 120 mₑ along c, 210 along b and 220 along a, with a harmonic mean of 170. Their density-of-states mass, that of one band with both spins which would hold as many carriers as all their valleys do, is 21.6 mₑ. At the edge's own wavevector, the next band of its spin lies 0.03 eV lower. Among the states within 0.1 eV of the edge, that vertical distance falls to zero. The other spin's edge lies about 2.56 eV lower.", "The gap of these bands, 2.34 eV, is well under HSE06's, 4.16, but HSE06 can overstate the gaps of such compounds, so either may be the nearer.", "The remaining notes are on the crystal's structure and ground state.", "The crystal lies 15 meV per atom above another structure of this formula, one built by analogy with a form of BaTiOF₄, in space group Pca2_1.", "The magnetic order is undecided, since the lowest states are too close to rank with confidence."], "on_the_method": {"known_error": "We have no test on magnets or on bands as narrow as its electrons' and holes', whose masses depend strongly on the functional and the U, and whose real carriers often hop as small polarons."}}, "run_times": {"this_property": ["r²SCAN+U single point with band energies, 6 runs (28 atoms, 96 k-points, spin-polarised): from 40 s (bands at 1 k-point) to 5.4 min (bands at 320 k-points) on 16 vCPUs, summing to 16 min.", "BoltzTraP2, band interpolation and Boltzmann transport (28 atoms, 12 bands, 143 irreducible k-points): 5 s on 4 vCPUs (AMD EPYC).", "Together these used 4.4 vCPU-hours."]}}